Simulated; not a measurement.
{"formula": "Cu11Ga", "space_group": "Cmmm", "property": "electric field gradients and quadrupole couplings", "method": {"name": "r²SCAN", "program": "dft", "known_error": "In our tests on 74 crystals, 83 quadrupole couplings of various elements lay typically 10% from the measured ones, and within 25% four times in five, though small ones can be far off."}, "caution": "Some of these results are doubtful; see the notes after them.", "values": {"sites": null}, "structure": {"cell": {"a": 3.615, "b": 10.785, "c": 7.19}, "sites": [["Cu", "2a", 0, 0, 0], ["Cu", "4i", 0, 0.3333, 0], ["Cu", "4j", 0, 0.3322, 0.5], ["Cu", "4l", 0, 0.5, 0.2459], ["Cu", "8n", 0, 0.1677, 0.2474], ["Ga", "2d", 0, 0, 0.5]], "relaxed_in": "r²SCAN", "starting_structure": "a guess, made by putting other elements into another crystal's structure, and relaxing or resizing it with learned potentials"}, "ground_state": {"method": "r²SCAN", "program": "dft", "energy_above_hull_meV_per_atom": 4, "magnetic_order": "none"}, "notes_on_the_results": {"notes": ["The gradients are for atoms at rest. Vzz is the tensor's principal value of largest size, in 10²¹ V/m², and η its asymmetry. C_Q is the size of eQVzz/h, for ⁶³Cu, which has spin 3/2 and Q = −220 mb (Stone, IAEA, INDC(NDS)-0833, 2021). A site's number counts its element's sites in the structure's order. None is given as a value, since a gradient at Cu didn't settle.", "At Cu1, Vzz = +0.22 along c and η = 0.23, so ⁶³Cu has C_Q = 1.15 MHz and its NQR line at 0.581 MHz. A coarser mesh of k-points changes it by 19%.", "The gradient at Cu2 didn't settle, since its Vzz of about +0.10 changes by 0.05 on a coarser mesh of k-points.", "At Cu3, Vzz = −1.71 along c and η = 0.11, so ⁶³Cu has C_Q = 9.09 MHz and its NQR line at 4.55 MHz.", "At Cu4, Vzz = −1.46 along b and η = 0, so ⁶³Cu has C_Q = 7.74 MHz and its NQR line at 3.87 MHz.", "At Cu5, Vzz = +1.20 along its bonds to Cu and Ga and η = 0.35, so ⁶³Cu has C_Q = 6.38 MHz and its NQR line at 3.26 MHz.", "By Löwdin's projections, Cu3's d orbitals hold 9.78 electrons, and dxy + dx²−y² − (dxz + dyz)/2 − dz² is −0.02, with z along the axis of Vzz; Cu4's d orbitals hold 9.78 electrons, and dxy + dx²−y² − (dxz + dyz)/2 − dz² is −0.02, with z along the axis of Vzz; Cu5's d orbitals hold 9.79 electrons, and dxy + dx²−y² − (dxz + dyz)/2 − dz² is +0.02, with z along the axis of Vzz. These counts move charge from anions to cations, so they compare only between sites with like neighbours, and to about 0.03 electron. A positive imbalance makes Vzz more positive, but uneven p orbitals, which aren't counted, often outweigh it.", "Vzz at other sites: Ga +0.39. Vzz at Ga is unsure, since it changes much with the k-points.", "At another element's site that isn't called unsure, a coarser mesh of k-points may change the gradient by up to a quarter, or by 0.04 × 10²¹ V/m² where it is small."]}, "run_times": {"this_property": ["r²SCAN single point with electric field gradients, 2 runs (12 atoms): 17 s (750 k-points) and 22 s (1,296 k-points) on 16 vCPUs (AMD EPYC).", "r²SCAN single point (12 atoms, 750 k-points): 22 s on 16 vCPUs (AMD EPYC).", "Together these used 16 vCPU-minutes."]}}